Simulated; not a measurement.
{"formula": "Ba2InO3F", "space_group": "P4/nmm", "property": "large polarons", "method": {"name": "r²SCAN, by Fröhlich's model and Feynman's solution of it, from the band masses, the Born charges and the vibrations at Γ", "program": "dft", "known_error": "In our tests on six simple semiconductors and halides, the electrons' coupling lay within 20% of the value that follows from measurements in five (listed by Devreese, arXiv:cond-mat/0004497) and was half of it in CuCl (whose measured phonon we took from memory), and holes, edges of d or f bands and compounds of Pb, Bi or Po weren't tested."}, "notes": ["Spin–orbit coupling is left out. Where the edge is made of the p, d or f levels of In, it can change a mass severalfold, and the other values change with the mass.", "Masses are in electron masses, at the polar phonons' energy from each band edge, and α is the Fröhlich coupling. The model leaves out short-range forces, which can trap a carrier whatever its α.", "The remaining notes are on the crystal's structure and ground state.", "The gap in r²SCAN is typically 20 to 30% too narrow, by our tests."], "values": {"electron_frohlich_coupling": 2.56, "electron_polaron_binding_meV": 118, "electron_polaron_mass_m_e": 0.66, "hole_frohlich_coupling": 4.47, "hole_polaron_binding_meV": 213, "hole_polaron_mass_m_e": null, "mean_longitudinal_polar_phonon_meV": 44}, "structure": {"origin_choice": 2, "cell": {"a": 4.178, "c": 13.922}, "sites": [["Ba", "2c", 0.25, 0.25, 0.1021], ["Ba", "2c", 0.25, 0.25, 0.3801], ["In", "2c", 0.25, 0.25, 0.7664], ["O", "2c", 0.25, 0.25, 0.918], ["O", "4f", 0.75, 0.25, 0.259], ["F", "2c", 0.25, 0.25, 0.5743]], "relaxed_in": "r²SCAN", "starting_structure": "a calculated one from the Materials Project"}, "ground_state": {"method": "r²SCAN", "program": "dft", "energy_above_hull_meV_per_atom": 0, "magnetic_order": "none"}, "notes_on_the_results": {"notes": ["ε∞ is 3.61 and ε₀ is 20.2, and 1/ε∞ − 1/ε₀, as a mean over directions, is 0.227. The longitudinal polar modes that screen most lie between 21 and 78 meV. One mean stands for them only roughly.", "Electrons, at Γ: the conductivity mass is 0.38, and α uses ⟨√m⟩² = 0.39. Summed over the polar modes, α is 2.56, and with a mean phonon of 44 meV the length √(ħ/2mω) is 14.7 Å. The polaron is bound by 118 meV, and its mass is 0.66.", "Holes, at A: the conductivity mass is 0.94, and α uses ⟨√m⟩² = 1.2, over 2 bands. Summed over the polar modes, α is 4.47, and with a mean phonon of 45 meV the length √(ħ/2mω) is 8.4 Å. The polaron is bound by 213 meV, and its mass is 9.6. With the band's anisotropy, the coupling is taken to add to the polaron's mass as α = 6.56 would in a round band. The bands' mixing, which is left out, would make the polaron heavier. By direction and band, the masses run from about 0.57 to 13 or more, so one mass stands for them only roughly. The polaron's mass counts as no value, since at so strong a coupling it rises steeply with any error in α, and the carrier may trap itself."]}, "run_times": {"this_property": ["r²SCAN DFPT Γ-point phonons, permittivity and Born charges with their ground state (14 atoms, 36 k-points, 48-point k-mesh for the field's response in a reduced basis): 16 min on 4 vCPUs (Intel Xeon Platinum 8488C).", "r²SCAN single point with band energies, 2 runs (14 atoms, 36 k-points, bands at 49 k-points): 12 to 13 s each on 4 vCPUs (AMD EPYC).", "Together these used 67 vCPU-minutes."]}}